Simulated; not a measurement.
{"formula": "MnPd4", "space_group": "I4/m", "property": "surface energy and work function", "of": {"face": "(1 1 0)", "terminations": ["half a plane of Pd, with Mn at 0.86 Å beneath it as cut", "half a plane of Pd, with Pd at 0.88 Å, Pd at 1.75 Å and Pd at 2.63 Å beneath it as cut"]}, "method": {"name": "r²SCAN on a slab", "program": "dft", "known_error": "In our r²SCAN tests on four faces of Fe and Ni, work functions were 0.25 to 1.0 eV too low, and Fe's mean surface energy matched measurement; other magnets' are untested."}, "notes": ["The slab was started in the crystal's magnetic order, and no other was tried at the face.", "The surface stress is rough: in our test on one face of a metal, it went from 0.8 to 1.9 N/m with the mesh and the thickness.", "The moments are sizes, for each element's outermost atoms, however deep those lie. Each is within a sphere whose radius is about 0.4 of its atom's shortest bond, so a change in that bond at the face changes the value by that alone.", "The cut leaves half of one plane on each side, and a face that ends in a whole plane can have very different values.", "The cut breaks 32.1 Pd–Pd (2.75 to 2.78 Å) and 26.3 Mn–Pd (2.75 to 2.76 Å) bonds per nm², for the two new faces together.", "The slab's two sides differ, so its energy and stress are their means, and any pair of numbers is in the order of the terminations.", "The slab is bare and stoichiometric. A learned potential (PET-OMat) chose its cut and starting positions, from which r²SCAN relaxed it, with its middle held. A reconstruction may have been missed, and no other thickness was tried.", "The remaining notes are on the crystal's structure and ground state.", "A non-collinear magnetic order, of which none was calculated, may be lower.", "r²SCAN can give a metal moments that are too large, or that the real one lacks, and can choose the wrong order."], "structure": {"cell": {"a": 6.155, "c": 3.932}, "sites": [["Mn", "2a", 0, 0, 0], ["Pd", "8h", 0.2009, 0.3987, 0]], "relaxed_in": "r²SCAN", "starting_structure": "a calculated one, made by putting other elements into a structure from the Materials Project or the Crystallography Open Database and relaxing it with the learned potential PET-OMat", "slab": {"atoms": 30, "thickness_A": 13.1, "surface_cell": {"a": 3.93, "b": 8.71, "gamma": 90.0}}}, "values": {"mean_surface_energy_J_per_m2": 1.86, "work_function_eV": [4.27, 4.74], "mean_tensile_surface_stress_averaged_over_directions_N_per_m": 1.6, "outer_atoms_move_out_from_slab_middle_A": [{"Pd": -0.07}, {"Pd": -0.15}], "moment_within_spheres_of_topmost_atoms_μB": [{"Mn": 4.28}, {"Mn": 4.14}], "their_moment_within_spheres_in_the_crystal_μB": [{"Mn": 4.21}, {"Mn": 4.21}]}, "ground_state": {"method": "r²SCAN", "program": "dft", "energy_above_hull_meV_per_atom": 9, "magnetic_order": "antiferromagnetic"}, "notes_on_the_results": {"notes": ["Another cut of this face gives 1.83 J/m², as the mean of its two sides.", "Another cut of this face gives 1.88 J/m²."]}, "run_times": {"this_property": ["The learned potential PET-OMat, first guess at the structure, which DFT may not use (10 atoms): 7 s on 4 vCPUs (Intel Xeon).", "The learned potential PET-OMat, screening and relaxations of candidate slabs, 3 runs (at most 96 atoms): from 42 s (1 face) to 85 s (15 faces) on 16 vCPUs, summing to 2.9 min.", "r²SCAN relaxation in a fixed cell (50 atoms, 20 k-points, spin-polarised, cell with vacuum, 4 steps): 3.5 min on 16 vCPUs (Intel Xeon).", "r²SCAN relaxation in a fixed cell (40 atoms, 30 k-points, spin-polarised, cell with vacuum, 4 steps): 8 s on one H100 GPU.", "r²SCAN single point, 3 runs (spin-polarised): from 35 s (10 atoms, 1,392 k-points) to 5.0 min (40 atoms, 72 k-points, cell with vacuum) on 16 vCPUs, summing to 9.4 min.", "r²SCAN single point (10 atoms, 1,440 k-points, spin-polarised): 5 s on one H100 GPU.", "r²SCAN relaxation in a fixed cell, 4 runs (spin-polarised, cell with vacuum, 4 steps): from 71 s to 2.4 min (both of those: 30 atoms, 50 k-points) on 16 vCPUs (AMD EPYC), summing to 7.2 min.", "r²SCAN single point, 5 runs (spin-polarised): from 30 s (10 atoms, 1,470 k-points) to 3.6 min (40 atoms, 72 k-points, cell with vacuum) on 16 vCPUs (AMD EPYC), summing to 12 min.", "Together these used 9.4 vCPU-hours and 13 s of an H100.", "These runs were for 6 cuts of its faces together."]}}